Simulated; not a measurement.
{"formula": "NiSeS", "space_group": "P2_13", "property": "effective masses", "method": {"name": "r²SCAN without spin–orbit coupling or phonons, as the bare bands' conductivity masses, averaged over each edge's carriers at 300 K", "program": "The DFT code and BoltzTraP2 26.3.1", "known_error": "We have no test on magnets, whose masses depend strongly on the functional."}, "notes": ["The distance to the next band is the least at one k-point, among the states within 0.1 eV of the edge.", "The masses are averaged over magnetic domains.", "The moments are held in their order, which a real crystal may have lost at 300 K. Another order, even of nearly the same energy, can halve or double a heavy mass.", "The remaining notes are on the crystal's structure and ground state.", "r²SCAN's large moments can open a gap in a chalcogenide or pnictide of Fe, Co or Ni that is really a metal, as FeSe is, though a real gap may also be over twice as wide.", "r²SCAN can choose the wrong magnetic order, or give one to a crystal that really has none."], "caution": "Some of these results are doubtful; see the notes after them.", "structure": {"cell": {"a": 5.865}, "sites": [["Ni", "4a", 0.0099, 0.0099, 0.0099], ["Se", "4a", 0.388, 0.388, 0.388], ["S", "4a", 0.6079, 0.6079, 0.6079]], "relaxed_in": "r²SCAN", "starting_structure": "a calculated one from the Open Quantum Materials Database"}, "values": {"electron_mass_mₑ": 2.2, "electron_density_of_states_mass_mₑ": 6.1, "effective_density_of_conduction_states_at_300_K_per_cm3": 3.8e+20, "distance_to_the_next_conduction_band_of_its_spin_eV": 0.0, "hole_mass_mₑ": 1.3, "hole_density_of_states_mass_mₑ": 2.0, "effective_density_of_valence_states_at_300_K_per_cm3": 6.9e+19, "distance_to_the_next_valence_band_of_its_spin_eV": 0.03}, "ground_state": {"method": "r²SCAN", "program": "dft", "energy_above_hull_meV_per_atom": 18, "magnetic_order": "antiferromagnetic"}, "notes_on_the_results": {"notes": ["The gap of these bands, 0.50 eV, is well under HSE06's, 1.93, but HSE06 can overstate the gaps of such compounds, so either may be the nearer.", "The real crystal may be a metal, without these band edges.", "The magnetic cell is twice as large as the crystal's primitive cell. That folds the bands, so the next band can be the same one, brought from another wavevector.", "The remaining notes are on the crystal's structure and ground state.", "In its magnetic order, a distortion strains the crystal by up to 0.3% and shifts atoms by up to 0.02 Å, which is averaged out in the structure that is given."]}, "run_times": {"this_property": ["r²SCAN single point with band energies, 7 runs (24 atoms, 216 k-points, spin-polarised): from 59 s (bands at 2 k-points) to 4.9 min (bands at 320 k-points) on 16 vCPUs (AMD EPYC), summing to 21 min.", "BoltzTraP2, band interpolation and Boltzmann transport (24 atoms, 22 bands, 787 irreducible k-points): 38 s on 4 vCPUs (AMD EPYC).", "Together these used 5.7 vCPU-hours."]}}